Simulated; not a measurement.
{"formula": "La4NiGa", "space_group": "P2_1/m", "property": "Bader charges", "method": {"name": "r²SCAN, with Bader's analysis of the density", "program": "our DFT code", "known_error": "In our tests on over 100 crystals, our DFT code's and VASP's mean charges of an element differed by 0.01 e in the median, and by about 0.3 e at most, in perchlorates, where our DFT code's match a calculation with all the electrons."}, "notes": ["Sites are numbered by element in the order of the structure's list, and are given only where an element's atoms differ by 0.05 e or more.", "A Bader charge is not an oxidation state: in a salt it's usually smaller, and in an alloy it also counts how the atoms share the space.", "Our own script averages the atoms' charges, and gives any maximum of the density on a bond between two like atoms of a non-metal or metalloid to those atoms.", "Electrons between the atoms, as in an electride, count as an atom's unless the density has a maximum there.", "The remaining notes are on the crystal's structure and ground state.", "r²SCAN can give a metal moments that are too large, or that the real one lacks, and can choose the wrong order."], "structure": {"cell": {"a": 6.252, "b": 7.109, "c": 8.136, "beta": 95.35}, "sites": [["La", "2e", 0.1005, 0.25, 0.0698], ["La", "2e", 0.857, 0.25, 0.6105], ["La", "4f", 0.4093, 0.4986, 0.7724], ["Ni", "2e", 0.6768, 0.25, 0.9503], ["Ga", "2e", 0.2938, 0.25, 0.4436]], "relaxed_in": "r²SCAN", "starting_structure": "a calculated one from the Alexandria database"}, "values": {"mean_charges_e": {"La": 0.87, "Ni": -1.72, "Ga": -1.76}, "charges_of_unlike_sites_e": {"La1": 0.83, "La2": 1.04, "La3": 0.8}, "mean_basin_volumes_Å3": {"La": 29.2, "Ni": 26.6, "Ga": 36.5}}, "ground_state": {"method": "r²SCAN", "program": "our DFT code", "energy_above_hull_meV_per_atom": 50, "magnetic_order": "antiferromagnetic"}, "run_times": {"this_property": ["Our DFT code, r²SCAN single point with Bader charges, 2 runs (12 atoms, 252 k-points, spin-polarised): 2.2 to 5.3 min each on 16 vCPUs (AMD EPYC)."]}}